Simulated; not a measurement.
{"formula": "Sc2ZnSi2", "space_group": "C2/m", "property": "plasma frequency and Fermi velocity", "method": {"name": "r²SCAN", "program": "The DFT code and BoltzTraP2 26.3.1", "known_error": "In our tests on 28 metals, its plasma frequencies missed the measured ones by 13% in the median and were mostly too high, most of all in the magnets Fe and FeSn, at 1.7 and 2.6 times the measured."}, "notes": ["BoltzTraP2 interpolated the bands from 7197 irreducible k-points. The sums over the Fermi surface are at 300 K, without spin–orbit coupling. The plasma frequency is Drude's, unscreened. All electrons are taken to have one mean free path λ, which isn't calculated. Correlations that make electrons heavier are left out."], "caution": "The crystal's structure or ground state is in some doubt; see the notes after the results.", "values": {"plasma_frequency_eV": 2.67, "rms_fermi_velocity_1e5_m_per_s": 3.06, "resistivity_times_mean_free_path_1e-16_ohm_m2": 23.3, "lowest_plasma_frequency_eV": 2.47, "highest_plasma_frequency_eV": 2.88, "resistivity_times_mean_free_path_along_best_axis_1e-16_ohm_m2": 18.9, "resistivity_times_mean_free_path_along_worst_axis_1e-16_ohm_m2": 29.7}, "structure": {"cell": {"a": 10.073, "b": 4.006, "c": 9.531, "beta": 116.96}, "sites": [["Sc", "4i", 0.0039, 0, 0.1784], ["Sc", "4i", 0.1853, 0, 0.602], ["Zn", "4i", 0.2873, 0, 0.1568], ["Si", "4i", 0.3649, 0, 0.9314], ["Si", "4i", 0.4669, 0, 0.6062]], "relaxed_in": "r²SCAN", "starting_structure": "a calculated one, made by putting other elements into a structure from the Materials Project or the Crystallography Open Database and relaxing it with the learned potential PET-OMat"}, "ground_state": {"method": "r²SCAN", "program": "dft", "energy_above_hull_meV_per_atom": 40, "magnetic_order": "none"}, "notes_on_the_results": {"notes": ["The plasma frequency is 2.88 eV at 9° from [101], 2.64 along b and 2.47 at 5° from [10−1], with a root mean square of 2.67. On their own k-mesh, these sums have 0.50 states per eV and atom at the Fermi level.", "The resistivity times λ is 18.9 × 10⁻¹⁶ Ω m² at 18° from the normal to the ab plane, 23.7 along b and 29.7 at 18° from a, with a harmonic mean of 23.3.", "The remaining notes are on the crystal's structure and ground state.", "Another structure of this formula, one from OQMD in space group P4/mbm, lies 35 meV per atom below the crystal."]}, "run_times": {"this_property": ["r²SCAN single point with band energies, 11 runs (10 atoms, 288 k-points): from 9 s (bands at 320 k-points) to 92 s (bands at 2,482 k-points) on 16 vCPUs, summing to 5.3 min.", "BoltzTraP2, band interpolation and Boltzmann transport, 4 runs (10 atoms, 5 bands): from 3 s (134 irreducible k-points) to 28 s (2,482 irreducible k-points) on 4 vCPUs (AMD EPYC), summing to 38 s.", "BoltzTraP2, band interpolation and Boltzmann transport (10 atoms, 5 bands, 7,197 irreducible k-points): 2.1 min on 32 vCPUs (AMD EPYC).", "Together these used 2.6 vCPU-hours."]}}